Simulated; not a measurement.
{"step": "CH3CH(CH3)OH* → CH3CH(CH2)OH* + H*", "face": "Cu(111)", "about": "Part of a network of reactions for the thermal atomic layer deposition of Cu on itself. The slab was cut from the crystal at rev-vdW-DF2's lattice (a = 3.608 Å), and is 6.2 Å thick, with its lowest 50% of atoms held. In rev-vdW-DF2's tests of this slab with Cl, CO and an adatom, a finer k-mesh than the energies' moved an energy of adsorption by up to 0.02 eV (1.4%), a wider cell (where the site was the same) by 0.03 eV (2.2%), and more held layers by 0.04 eV (3.0%), where the percentages are of those energies' mean size.", "method": "Plane-wave PAW DFT in our DFT code. rev-vdW-DF2 made the structures and vibrations, from starts that learned potentials proposed, and r²SCAN+rVV10, optB88-vdW and RPBE are single points on those structures. optB88-vdW is close kin to rev-vdW-DF2, so their agreement shows little, and RPBE has no dispersion, so it binds large fragments too weakly. A star marks what is adsorbed. Each fragment is alone in its cell on a clean face, where a film that grows is crowded and rough. Energies are electronic, with no zero-point energy unless they say so. The slab is Cu64, with its lowest 32 atoms held, in a cell of 0.90 nm² by 25 Å, with a dipole correction. Its k-mesh is 2×2 shifted for structures and 4×4 shifted for energies, which are extrapolated from a Gaussian smearing of 0.2 eV. Each energy had a search for lower electronic states. rev-vdW-DF2's also tested for a magnet, and the other methods have spin only where it found one. Wavenumbers are with the slab held still, so by the reduced mass the stretch of a bond to one of its atoms is too low, by up to about half where that atom is much the lighter. Reactants and products are each at their lowest found, and apart, from runs that aren't among those timed here. Free molecules and solids were relaxed in rev-vdW-DF2 too, in cells and meshes of their own, and each method has one cutoff for them and the slab. Atoms count as bonded within 1.22 times the sum of their covalent radii plus 0.1 Å, and hollows of different stacking aren't told apart.", "search": "The learned potential PET-MAD began 18 scans and 40 guesses with the bonds half made, and refined the lowest, which it also tried at 24 other places. Another learned potential climbed from 32 copies of the lowest tops. DFT tried 3 of the lowest paths, and a lower one may exist. Moves between sites and conformers are taken to be faster than the step. One calculator jumped between all these structures, which is the likely cause of any warning on its trajectory's energy.", "known_errors": ["Against 15 barriers of small molecules on Ru, Rh, Ir and NiAl, derived from measurements (three are those of functionals that match molecular beams, one of them RPBE), the mean absolute error was 0.41 eV (46% of the mean size) in rev-vdW-DF2, 0.50 (55%) in r²SCAN+rVV10, 0.35 (39%) in optB88-vdW and 0.16 (18%) in RPBE. On average rev-vdW-DF2 put the 7 from the gas 0.56 eV (77%) too low, the 5 splittings on the surface 0.29 eV (31%) too low and the 3 recombinations 0.28 eV (22%) too high. In rev-vdW-DF2, 29 differences between them of over 0.2 eV (0.87 on average) were 58% off, and 86% had the right sign. So rev-vdW-DF2 missed our pass mark (0.2 eV and 25%, with differences under 50% off and 85% right in sign). RPBE met it. Trends between faces are barely tested. No measured case had a halogen, a precursor or a large ligand, or was on Mo or a silicide.", "A random 162 steps were searched again on PET-MAD alone, about three times as hard and from another seed. In rev-vdW-DF2 its top was over 0.1 eV lower (about 14% of a typical barrier) in 24, and that much higher in 11. Only 10 of the lower ones were converged saddles that lead to the products, and those were at most 0.5 eV lower.", "As a test of the program alone, VASP made r²SCAN+rVV10 single points on the same structures for 1099 steps of smaller fragments without spin. Its barriers differed from our DFT code's by a mean 0.004 eV (0.6% of their mean size), and by at most 0.03."], "outcome": "The top is a saddle that was converged on DFT's forces, with a negative curvature along its mode. DFT relaxations from its two sides gave the structures before and after it. Those could stop at 0.05 eV/Å, so either may be a shelf and no true minimum.", "top_above_the_reactants_eV": {"rev-vdW-DF2": 1.48, "r²SCAN+rVV10": 1.39, "optB88-vdW": 1.57, "RPBE": 1.76, "range": "0.37 eV, 24% of their mean size (0.18 eV without RPBE)"}, "top_above_the_free_molecule_eV": {"rev-vdW-DF2": 0.94, "r²SCAN+rVV10": 0.67, "optB88-vdW": 0.95, "RPBE": 1.94, "range": "1.27 eV, 113% of their mean size (0.28 eV without RPBE)", "signs": "agree"}, "reaction_energy_eV": {"rev-vdW-DF2": 0.82, "r²SCAN+rVV10": 0.65, "optB88-vdW": 0.88, "RPBE": 1.08, "range": "0.43 eV, 50% of their mean size (0.23 eV without RPBE)", "signs": "agree"}, "rates": {"about": "By transition-state theory, at kT/h over the highest in free energy of the top and the two sides, with no tunnelling, diffusion or count of equivalent paths. Where two fragments meet, a constant is per site, and is to be multiplied by both coverages. The adsorbate's atoms vibrate harmonically on a rigid slab, with imaginary modes and those under 50 cm⁻¹ raised to that, which understates the entropy of what is loosely bound.", "°C": [200, 300, 400], "forward": {"rev-vdW-DF2_zero_point_change_to_the_top_eV": -0.17, "rev-vdW-DF2_prefactor_over_the_top_at_300_°C_per_s": "7.0e+11", "log10_rate_constant_per_s": {"rev-vdW-DF2": [-2.1, 0.4, 2.1], "r²SCAN+rVV10": [-1.2, 1.1, 2.7], "optB88-vdW": [-3.1, -0.5, 1.4], "RPBE": [-5.1, -2.1, 0.0], "range": [3.9, 3.2, 2.7], "range_without_RPBE": [1.9, 1.6, 1.3]}}, "backward": {"rev-vdW-DF2_zero_point_change_to_the_top_eV": -0.03, "rev-vdW-DF2_prefactor_over_the_top_at_300_°C_per_s": "7.7e+12", "log10_rate_constant_per_s": {"rev-vdW-DF2": [6.2, 7.4, 8.2], "r²SCAN+rVV10": [5.2, 6.6, 7.6], "optB88-vdW": [5.8, 7.1, 8.0], "RPBE": [5.9, 7.2, 8.1], "range": [1.0, 0.8, 0.6], "range_without_RPBE": [1.0, 0.8, 0.6]}}, "from_the_gas": {"about": "Of an ideal gas that is trapped at every collision, and then either leaves or takes this step, on 15 sites a nm².", "collisions_per_site_and_s_at_10_Pa": [10000.0, 9500.0, 8700.0], "log10_chance_per_collision": {"rev-vdW-DF2": [-13.1, -11.5, -10.3], "r²SCAN+rVV10": [-10.3, -9.1, -8.3], "optB88-vdW": [-13.2, -11.6, -10.4], "RPBE": [-23.7, -20.2, -17.7], "range": [13.4, 11.1, 9.4], "range_without_RPBE": [2.9, 2.5, 2.1]}}}, "in_rev-vdW-DF2": {"apart": {"CH3CH(CH3)OH*": "no bond to the slab", "CH3CH(CH2)OH*": "C to 1 Cu; O to 1 Cu", "H*": "H to 3 Cu"}, "along_the_path": {"before": {"eV_against_the_top_on_the_structures_mesh": -1.41, "parting_C1–H3_Å": 1.1, "bonded": "O to 1 Cu"}, "top": {"eV_against_the_top_on_the_structures_mesh": 0.0, "parting_C1–H3_Å": 1.72, "bonded": "C to 1 Cu; H to 1 Cu; O to 1 Cu"}, "after": {"eV_against_the_top_on_the_structures_mesh": -0.54, "parting_C1–H3_Å": 2.98, "bonded": "C to 2 Cu; H to 3 Cu; O to 1 Cu"}}, "at_the_top": {"bonds_to_the_slab_Å": {"C1–Cu(s)": [2.17], "H3–Cu(s)": [1.62], "O11–Cu(s)": [2.18]}, "own_bonds_Å": {"C1–C5": 1.51, "C5–C7": 1.52, "C5–O11": 1.46}, "bader_charge_e": -0.22, "bader_charges_e": {"C1": -0.16, "C5": 0.45, "C7": 0.02, "O11": -1.05}, "work_function_eV": {"clean": 5.02, "with_it": 3.94}, "d_band_centre_of_the_bonded_atoms_when_clean_eV": -2.44, "largest_move_of_a_slab_atom_Å": 0.16, "wavenumbers_cm-1": "884i 42 73 84 149 181 204 249 384 429 462 480 590 725 803 912 951 986 1055 1073 1111 1231 1303 1339 1355 1356 1397 1438 1440 2864 2935 2965 3002 3023 3040 3602", "structure_Å": "C1 0.00 0.00 2.31; H2 0.88 0.64 2.45; H3 -1.02 -0.48 1.02; H4 -0.88 0.49 2.76; C5 0.22 -1.37 2.91; H6 -0.65 -2.02 2.69; C7 0.48 -1.33 4.41; H8 -0.39 -0.92 4.93; H9 1.36 -0.70 4.63; H10 0.67 -2.34 4.80; O11 1.39 -1.94 2.24; H12 1.52 -2.86 2.54; Cu(s) 0.15 0.23 0.16; Cu(s) 1.44 -2.03 0.06"}}, "notes": ["In RPBE the reactant lies above the free molecule at this structure, so that method's rates here mean little.", "No barrier was sought between the gas and its adsorbed state."], "run_times": ["a search for a fragment's poses with the learned potential PET-MAD (76 atoms): 841 s on 16 vCPUs (Intel Xeon).", "a search for a step's saddles with the learned potential PET-MAD (76 atoms): 838 s on 16 vCPUs (AMD EPYC).", "rev-vdW-DF2 search for a saddle and its ends in our DFT code, with the learned potential PET-MAD choosing the steps (76 atoms): 1,313 s on 16 vCPUs (AMD EPYC).", "rev-vdW-DF2 relaxation of a slab in our DFT code (64 atoms): 33 s on 16 vCPUs (AMD EPYC).", "rev-vdW-DF2 single point on a slab in our DFT code, with a search for lower electronic states, 3 runs (64 to 76 atoms): 22 to 801 s each on 16 vCPUs (AMD EPYC, Intel Xeon).", "r²SCAN+rVV10 single point on a slab in our DFT code, with a search for lower electronic states, 2 runs (64 to 76 atoms): 210 to 422 s each on 16 vCPUs (AMD EPYC).", "optB88-vdW single point on a slab in our DFT code, with a search for lower electronic states, 2 runs (64 to 76 atoms): 73 to 143 s each on 16 vCPUs (Intel Xeon).", "RPBE single point on a slab in our DFT code, with a search for lower electronic states, 2 runs (64 to 76 atoms): 50 to 58 s each on 16 vCPUs (AMD EPYC).", "searches for saddles and their ends with a learned potential, and not DFT (76 atoms): 24 s on one shared H100.", "rev-vdW-DF2 force constants of an adsorbate by finite differences in our DFT code, 2 runs (76 atoms): 465 to 693 s each on 16 vCPUs (AMD EPYC)."]}